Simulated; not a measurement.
{"formula": "AlH4", "space_group": "P-31m", "property": "refractive index and optical absorption", "method": {"name": "r²SCAN+rVV10 by independent particles, moved to HSE06's gap, without excitons, local fields, phonons or spin–orbit coupling", "program": "dft", "known_error": "In our tests on 54 crystals with direct gaps over 1.2 eV, it missed the refractive index measured below the gap by 3% on average, while Abbe numbers were about a quarter too high, and absorption near the edge was often only half the measured."}, "notes": ["Local fields would lower the index and the absorption most for light polarised perpendicular to its layers. In our tests on four layered semiconductors, that index less the one within the layers was 0.2 to 0.6 too high, so a large birefringence may be half the real one, and a small one many times too small or of the wrong sign.", "The remaining notes are on the crystal's structure and ground state.", "The gap in r²SCAN+rVV10 is typically 20 to 30% too narrow, by our tests."], "values": {"refractive_index_at_long_wavelengths": 1.61, "electronic_permittivity": 2.59, "refractive_index_at_589_nm": 1.64, "refractive_index_at_589_nm_by_polarisation": {"across c": 1.69, "along c": 1.54}, "birefringence_at_long_wavelengths": 0.127, "birefringence_at_589_nm": 0.144, "abbe_number": 29, "onset_of_direct_absorption_at_1_per_μm_eV": 5.5, "onset_above_band_gap_eV": 0.31, "onset_of_direct_absorption_at_10_per_μm_eV": 6.17, "direct_absorption_at_589_nm_per_μm": 0, "efficiency_of_an_ideal_solar_cell_0.5_μm_thick_by_direct_absorption_percent": 0.0}, "structure": {"cell": {"a": 4.506, "c": 6.713}, "sites": [["Al", "2c", "1/3", "2/3", 0], ["H", "2e", 0, 0, 0.4445], ["H", "6k", 0.358, 0, 0.1425]], "relaxed_in": "r²SCAN+rVV10", "starting_structure": "a calculated one from the Alexandria database"}, "ground_state": {"method": "r²SCAN+rVV10", "program": "dft", "energy_above_hull_meV_per_atom": 47, "magnetic_order": "none"}, "notes_on_the_results": {"notes": ["Every transition is moved up by 0.58 eV, which makes the least direct gap 5.30 eV, as in HSE06. The band gap in HSE06 is 5.19 eV, and without phonons nothing is absorbed between the two.", "The transition across r²SCAN+rVV10's least direct gap, at Γ, is forbidden or nearly so: its Kane energy 2|p|²/m is under 0.01 eV. The first transition at that point whose mean Kane energy is 1 eV or more lies 1.96 eV higher.", "Some polarisation reaches 1 per μm at 5.43 eV, and at 6.21 eV all of them do, a spread of 0.77 eV. By axis, it is first reached at 5.43 eV across c and 6.21 eV along c.", "Up to 12 eV, the mean ε₂, smoothed by 0.1 eV, has peaks of 4.4 at 6.4 eV, 4.2 at 7.5 eV, 5.9 at 8.9 eV and 5.3 at 10.0 eV.", "The onsets share the error of HSE06's gap. In our tests on crystals other than halides to which it gave 4 to 6 eV, HSE06 missed 14 measured band gaps by 0.4 eV on average, nearly always too narrow, and 28 edges of absorption by as much, either way.", "The remaining notes are on the crystal's structure and ground state.", "The crystal's relaxation began in space group C2/m with 10 atoms in the primitive cell, and ended within 0.03 Å of the higher symmetry of space group P-31m."]}, "run_times": {"this_property": ["HSE06 single point with band energies (10 atoms, 48 k-points, bands at 9 k-points): 9 s on 16 vCPUs (Intel Xeon).", "r²SCAN+rVV10 single point with independent-particle optics (10 atoms, 144 k-points, 72-point k-mesh for the optics, 35 bands, k·p interpolation between the k-points): 26 s on 4 vCPUs (Intel Xeon).", "r²SCAN+rVV10 single point with independent-particle optics (10 atoms, 144 k-points, 1 k-point for the optics, 19 empty bands): 12 s on 4 vCPUs (Intel Xeon).", "Together these used 4.9 vCPU-minutes."]}}